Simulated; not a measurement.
{"film": "amorphous InGaZnO₄", "defect": "one H in an oxygen vacancy", "method": "Plane-wave PAW DFT in VASP 6.6.1, with the potentials In_d, Ga_d_GW, Zn, O and H, at 450 eV, in a periodic amorphous cell of about 72 metal atoms, made self-consistent at the one k-point (¼, ¼, ¼). Each run begins with a rough one in PBEsol, which in a charged cell gives a BRMIX warning, as it starts from neutral atoms. Every run is a single point at a structure that r²SCAN relaxed in our DFT code, in a cell that a learned potential had quenched. A defect's structure is a minimum from a search about one site. It needn't be the lowest there, nor its charge the stable one. The cell has one defect for about 100 O, and a uniform background cancels any charge. Its O are matched to the perfect film's by the least movement, which also names any vacant site, and a distance from the defect is from the nearest of that site and its H. r²SCAN and LAK are meta-GGAs, and HSE06 is a screened hybrid. A quadrupole coupling, as NMR sees it, is C_Q = eQV_zz/h, where V_zz is the largest principal value in size of the electric field gradient at the nucleus, with the atoms at rest and no spin. η is that tensor's asymmetry, from 0 to 1, and near 1 the sign of C_Q means little. Q is 2.85783 for ²H, −25.58 for ¹⁷O, 772 for ¹¹⁵In, 107 for ⁷¹Ga and 122 for ⁶⁷Zn, in mb (Pyykkö, Mol. Phys. 116, 1328, 2018), the last good to 8%. The cores are frozen, so their polarisation is left out. The atoms described are any H, any hydroxyl's O, the nearest metal to any H on metal and, where electrons are trapped, the nearby metal or pair of metals whose spheres gain most s electrons in r²SCAN. Beside an H, those must also match the metals that hold the electrons in our DFT code. If that leaves no O or no metal, the most changed one is added, which is that within 4 Å whose 1s level the defect moves most, up or down. In, Ga and Zn count as bonded to O within 2.65, 2.35 and 2.5 Å, and to H within 2.45, 2.2 and 2.25, and H to O within 1.3.", "film's_making": "The film is modelled by 8 cubic, periodic and stoichiometric cells of 168 atoms, with no surface and no hydrogen of their own. A learned potential cooled each from a melt, at 10 K/ps from 1,900 to 700 K, at no pressure. r²SCAN relaxed the cells to zero pressure, though a cube keeps a shear stress of about 1 GPa, and aged them: it put a vacancy (neutral, and +2) or a proton at each O, or a hydride beside each metal atom, relaxed, undid that and relaxed again, and kept any form that was over 0.04 eV lower with no O–O or metal–metal bond. A wider search can still find lower ones. A sputtered or ALD film isn't made so, and its structure may differ.", "known_errors": "Against PySCF's r²SCAN with all electrons in 11 small molecules, the gradients at In, Ga and Zn were on average 10 to 12% too small with the usual potentials, and 2 to 4% with semicore ones, which free the next s and p shells. With either they were about 4% too small at O, and 3% too large at H. In four cells of amorphous InGaZnO₄, semicore potentials raised In's by 10%, Ga's by 9% and Zn's by 4%. No value here is corrected for that. In five defects' cells with the usual potentials, a cutoff of 600 eV or four k-points moved an element's in r²SCAN by under 1% on average. No larger cell was tried, and no second code has repeated a film.", "lab_check": "Against seven measured couplings of Zn, Ga and O in crystalline oxides and hydroxides, r²SCAN's median miss was 20%, which misses our bar of 15%, LAK's 20% and HSE06's 18%. r²SCAN's were 20 to 26% too small at three Ga, 43% at the one Zn, and up to 17% too large at three O. With semicore potentials, which we tried afterwards, its median miss was 18%. We found none at In or H, or in a film.", "series": "Quadrupole couplings: single H atoms in oxygen vacancies in amorphous InGaZnO₄", "cell": {"name": "cell 5, site 152", "atoms_with_no_defect": "In24 Ga24 Zn24 O96", "side_Å": 12.84, "film's_density_g/cm³": 5.84}, "charge": "+1", "hydrogen_is": "H on metal", "metals_about_the_vacant_site_in_the_perfect_film": "InGaZn", "atoms_within_4_Å_of_the_defect_or_described_below,_by_their_numbers_in_this_cell,_xyz_in_Å": "the vacant site: 0.17 0.37 0.07; H 167: 0.00 0.00 0.00; Ga 24: -1.45 -0.63 0.53; In 6: 1.30 -0.38 -1.77; Zn 63: 1.51 1.12 2.08; O 124: -2.39 0.31 -0.90; O 146: -0.22 -2.16 1.46; O 86: 1.85 -1.93 -0.52; O 150: -0.25 0.71 -2.64; Ga 41: -1.39 1.85 -1.70; O 110: -1.92 0.50 1.99; O 166: 0.12 2.61 2.07; Ga 39: 0.41 -3.02 -0.13; O 122: 2.19 1.76 -1.73; O 154: -1.21 -2.67 -1.04; Ga 33: -1.68 2.34 1.78; O 155: -2.05 2.76 -0.06; O 149: 2.78 -0.48 1.83; O 139: 0.58 -0.06 3.36; O 135: -2.91 -1.78 1.07; In 11: 1.51 -1.96 2.67; O 125: -0.42 3.44 -1.99; O 114: 0.57 -1.95 -3.18; O 115: 2.88 2.50 1.62", "nuclei": [{"nucleus": "²H of atom 167", "is": "an H on metal", "neighbours_(and_how_many_O_each_metal_has)": "Ga at 1.67 Å (4 O), In at 2.23 Å (5 O); nearest O at 2.58 and 2.61 Å", "C_Q_MHz": {"r²SCAN": 0.056, "LAK": 0.058, "HSE06": 0.058}, "η": {"r²SCAN": 0.13, "LAK": 0.13, "HSE06": 0.15}}, {"nucleus": "¹⁷O of atom 150", "is": "the most changed O within 4 Å", "neighbours_(and_how_many_O_each_metal_has)": "Ga at 1.84 Å (4 O), Ga at 1.87 Å (5 O), In at 2.09 Å (5 O)", "from_the_defect_Å": 2.75, "in_the_perfect_film": "Ga at 1.81 Å (4 O), Ga at 1.86 Å (5 O), In at 2.09 Å (6 O)", "moved_from_there_Å": 0.05, "in_the_perfect_film_in_r²SCAN": {"C_Q_MHz": 5.4, "η": 0.58}, "C_Q_MHz": {"r²SCAN": 5.98, "LAK": 5.61, "HSE06": 6.21}, "η": {"r²SCAN": 0.32, "LAK": 0.36, "HSE06": 0.3}}, {"nucleus": "⁷¹Ga of atom 24", "is": "the nearest metal to an H on metal", "neighbours": "O at 1.91, 1.93, 1.96 and 2.17 Å; H at 1.67 Å; nearest metal Ga at 3.10 Å", "from_the_defect_Å": 1.67, "in_the_perfect_film": "O at 1.89, 1.91, 1.96, 1.98 and 2.13 Å; nearest metal Ga at 3.14 Å", "moved_from_there_Å": 0.09, "in_the_perfect_film_in_r²SCAN": {"C_Q_MHz": -19.6, "η": 0.31}, "C_Q_MHz": {"r²SCAN": -21.3, "LAK": -21.6, "HSE06": -21.7}, "η": {"r²SCAN": 0.23, "LAK": 0.24, "HSE06": 0.21}}], "other_atoms_within_4_Å": {"columns": "the atom (and its neighbours), its distance from the defect in Å, C_Q in MHz in the perfect film in r²SCAN, the same here in r²SCAN, LAK and HSE06, and η here in r²SCAN", "rows": ["In 6 (5 O and 1 H, was 6 O) 2.23 270 -228 -228 -243 0.58", "Zn 63 (4 O, was 5 O) 2.53 4.2 46.0 47.1 46.0 0.16", "O 124 (In2Ga2) 2.58 2.73 2.97 2.80 3.07 0.23", "O 146 (In2Ga2) 2.61 2.50 2.50 2.38 2.59 0.29", "O 86 (InGaZn) 2.72 5.69 6.21 5.79 6.42 0.35", "Ga 41 (5 O) 2.79 24.6 17.7 17.8 18.2 0.06", "O 110 (InGa3) 2.81 2.58 2.89 2.78 3.00 0.49", "O 166 (InGaZn2) 3.00 -2.99 -3.05 -2.86 -3.19 0.19", "Ga 39 (4 O) 3.05 20.6 19.5 19.7 20.4 0.75", "O 122 (In3Ga) 3.05 -1.18 1.41 1.35 1.50 0.13", "O 154 (InGa2) 3.11 3.62 3.51 3.25 3.69 0.37", "Ga 33 (4 O) 3.19 -19.2 -19.4 -19.6 -20.3 0.68", "O 155 (InGa2Zn) 3.26 1.45 -1.33 -1.23 1.44 0.95", "O 149 (InGaZn2) 3.26 -1.90 1.73 1.67 1.73 0.76", "O 139 (In2GaZn) 3.34 -1.72 -2.13 -2.08 -2.13 0.70", "O 135 (In3Ga) 3.57 2.11 2.20 2.06 2.30 0.38", "In 11 (5 O) 3.64 126 112 112 117 0.45", "O 125 (Ga2Zn2) 3.74 -2.91 -3.04 -2.85 -3.23 0.88", "O 114 (In2Ga) 3.77 -4.78 -4.67 -4.36 -4.89 0.92", "O 115 (In2Zn2) 3.78 2.08 -1.84 -1.73 -1.90 0.78"]}, "run_times": ["r²SCAN ground state, with core levels and field gradients, in VASP, 2 runs (168 atoms): 502 to 1,116 s each on 16 vCPUs (AMD EPYC).", "LAK ground state, with core levels and field gradients, in VASP (168 atoms): 621 s on 16 vCPUs (Intel Xeon).", "HSE06 ground state, with core levels and field gradients, in VASP (168 atoms): 2,829 s on 16 vCPUs (Intel Xeon)."]}